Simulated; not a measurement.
{"formula": "TaIrGa", "space_group": "P-62m", "property": "plasma frequency and Fermi velocity", "method": {"name": "r²SCAN", "program": "The DFT code and BoltzTraP2 26.3.1", "known_error": "In our tests on 28 metals, its plasma frequencies missed the measured ones by 13% in the median and were mostly too high, most of all in the magnets Fe and FeSn, at 1.7 and 2.6 times the measured."}, "notes": ["BoltzTraP2 interpolated the bands from 144 irreducible k-points. The sums over the Fermi surface are at 300 K, without spin–orbit coupling. The plasma frequency is Drude's, unscreened. All electrons are taken to have one mean free path λ, which isn't calculated. Correlations that make electrons heavier are left out."], "structure": {"cell": {"a": 7.414, "c": 2.913}, "sites": [["Ta", "3f", 0.3671, 0, 0], ["Ir", "1a", 0, 0, 0], ["Ir", "2d", "1/3", "2/3", 0.5], ["Ga", "3g", 0.7062, 0, 0.5]], "relaxed_in": "r²SCAN", "starting_structure": "a calculated one from the Open Quantum Materials Database"}, "values": {"plasma_frequency_eV": 3.19, "rms_fermi_velocity_1e5_m_per_s": 4.17, "resistivity_times_mean_free_path_1e-16_ohm_m2": 21.2, "lowest_plasma_frequency_eV": 2.28, "highest_plasma_frequency_eV": 4.49, "resistivity_times_mean_free_path_along_best_axis_1e-16_ohm_m2": 11.6, "resistivity_times_mean_free_path_along_worst_axis_1e-16_ohm_m2": 36.1}, "ground_state": {"method": "r²SCAN", "program": "dft", "energy_above_hull_meV_per_atom": 0, "magnetic_order": "none"}, "notes_on_the_results": {"notes": ["The plasma frequency is 2.28 eV in the ab plane and 4.49 along c, with a root mean square of 3.19. On their own k-mesh, these sums have 0.35 states per eV and atom at the Fermi level.", "The resistivity times λ is 36.1 × 10⁻¹⁶ Ω m² in the ab plane and 11.6 along c, with a harmonic mean of 21.2."]}, "run_times": {"this_property": ["r²SCAN single point with band energies, 2 runs (9 atoms, 378 k-points): 25 s (bands at 72 k-points) and 32 s (bands at 144 k-points) on 4 vCPUs (AMD EPYC).", "r²SCAN single point with band energies (9 atoms, 378 k-points, bands at 320 k-points): 21 s on 16 vCPUs (AMD EPYC).", "BoltzTraP2, band interpolation and Boltzmann transport, 2 runs (9 atoms, 6 bands): 5 s (72 irreducible k-points) and 5 s (144 irreducible k-points) on 4 vCPUs (AMD EPYC).", "Together these used 10 vCPU-minutes."]}}